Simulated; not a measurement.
{"formula": "Ga3AlO6", "space_group": "R-3", "property": "surface energy and band edges", "of": {"face": "(0 1 -1 2)", "termination": "2 O, with 2 Ga at 0.36 Å beneath it as cut"}, "method": {"name": "r²SCAN on a slab, with HSE06 for the band edges that are marked so", "program": "dft", "known_error": "In our tests on ten faces, ionisation energies were on average 0.4 eV off in HSE06 and 0.8 in r²SCAN, and up to 1.1 and 1.7 too low (MgO), and seven faces' affinities 0.3 and 0.4 eV off on average, and up to 0.9 and 1.2; the surface energy is untested."}, "notes": ["The band edges are the crystal's own, and leave out the face's states in the gap.", "The cut breaks 21.7 Ga–O (1.91 to 2.10 Å) and 4.3 Al–O (1.98 Å) bonds per nm², for the two new faces together.", "The slab is bare and stoichiometric. A learned potential (PET-OMat) chose its cut and starting positions, from which r²SCAN relaxed it, with its middle held. A reconstruction may have been missed.", "The remaining notes are on the crystal's structure and ground state.", "The gap in r²SCAN is typically 20 to 30% too narrow, by our tests."], "caution": "Some of these results are doubtful; see the notes after them.", "values": {"surface_energy_J_per_m2": 1.83, "ionisation_energy_eV": 8.39, "electron_affinity_eV": 4.18, "ionisation_energy_hse06_eV": 9.14, "electron_affinity_hse06_eV": 3.86, "gap_at_face_eV": 2.99, "filled_surface_states_above_valence_top_eV": 1.02, "empty_surface_states_below_conduction_bottom_eV": 0.2, "tensile_surface_stress_averaged_over_directions_N_per_m": 0.6, "outer_atoms_move_out_from_slab_middle_A": {"O": 0.13}}, "structure": {"cell": {"a": 4.929, "c": 26.675}, "sites": [["Ga", "6c", 0, 0, 0.0737], ["Ga", "6c", 0, 0, 0.1784], ["Ga", "6c", 0, 0, 0.3213], ["Al", "6c", 0, 0, 0.4258], ["O", "18f", 0.001, 0.2994, 0.3759], ["O", "18f", 0.0109, 0.6955, 0.1246]], "relaxed_in": "r²SCAN", "starting_structure": "an ordered model of a disordered alloy, made by putting other elements into a structure from the Materials Project or the Crystallography Open Database and relaxing it with the learned potential PET-OMat", "slab": {"atoms": 100, "thickness_A": 20.3, "surface_cell": {"a": 4.93, "b": 9.34, "gamma": 90.0}}}, "ground_state": {"method": "r²SCAN", "program": "dft", "energy_above_hull_meV_per_atom": 21, "magnetic_order": "none"}, "notes_on_the_results": {"notes": ["The surface stress isn't converged with thickness: a thinner slab gives 0.3 N/m.", "Another cut of this face gives 1.78 J/m²."]}, "run_times": {"this_property": ["The learned potential PET-OMat, first guess at the structure, which DFT may not use (20 atoms): 10 s on 4 vCPUs (AMD EPYC).", "The learned potential PET-OMat, screening and relaxations of candidate slabs, 4 runs: from 2.6 min (at most 128 atoms, 1 face) to 5.6 min (at most 128 atoms, 12 faces) on 16 vCPUs, summing to 15 min.", "r²SCAN relaxation in a fixed cell, 8 runs (cell with vacuum): from 10 s (40 atoms, 16 k-points, 4 steps) to 62 s (100 atoms, 8 k-points, 7 steps) on 16 vCPUs (AMD EPYC), summing to 4.2 min.", "r²SCAN single point, 5 runs: from 13 s (20 atoms, 90 k-points) to 24 s (20 atoms, 75 k-points) on 4 vCPUs, summing to 89 s.", "r²SCAN single point, 10 runs (cell with vacuum): from 10 s (60 atoms, 6 k-points) to 40 s (100 atoms, 15 k-points) on 16 vCPUs (AMD EPYC), summing to 3.3 min.", "r²SCAN single point with band energies, 4 runs (cell with vacuum): from 19 s (60 atoms, 25 k-points, bands at 14 k-points) to 74 s (100 atoms, 15 k-points, bands at 22 k-points) on 16 vCPUs (AMD EPYC), summing to 3.5 min.", "r²SCAN single point with band energies, 2 runs (20 atoms, bands at 1 k-point): 11 s (32 k-points) and 12 s (49 k-points) on 4 vCPUs (Intel Xeon).", "HSE06 single point with band energies (20 atoms, 32 k-points, bands at 2 k-points): 15 s on 16 vCPUs (AMD EPYC).", "HSE06 single point, 4 runs (cell with vacuum): from 80 s (40 atoms, 9 k-points) to 13 min (60 atoms, 6 k-points) on 16 vCPUs (AMD EPYC), summing to 38 min.", "Together these used 17 vCPU-hours.", "These runs were for 4 cuts of its faces together."]}}